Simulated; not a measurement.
{"formula": "Na3Li(SO4)2·6H2O", "space_group": "R3c", "property": "relaxed structure and ground state", "method": {"name": "r²SCAN+D4", "program": "dft", "in_general": "The crystal is relaxed with density functional theory in a plane-wave PAW code, using r²SCAN+D4, with spin. That is r²SCAN, a meta-GGA functional, with the D4 correction for dispersion forces. DFT starts from a learned potential's guess (PET-MAD or PET-OMat) where that lies near the starting structure, and from the starting structure too where the guess goes far. A few collinear magnetic orders are tried wherever a moment survives, and the relaxation keeps the starting symmetry unless such an order lowers it. All this is at 0 K, for perfectly ordered crystals, without zero-point energy, spin–orbit coupling or a Hubbard U. D4 adds an attraction between pairs of atoms, whose strength goes by their elements, their numbers of neighbours and their estimated charges, and a term for triples. For many elements the pairs' strength can change abruptly with the number of neighbours, which put steps of up to 40 meV per atom in the energies of their measured crystals as we scaled the cells. Such steps turned up with Be, Na, Mg, K, Ca, Cr, Mn, Fe, Co, Ni, Rb, Sr, Tc, Ru, Pd, In, Sn, Cs, Ba, Eu, Re, Os, Tl and Pb, though seldom with some of them. Smaller ones, of up to about 7 meV per atom, also turned up with some of the other elements, most often Mo and W."}, "notes": ["The dispersion term of r²SCAN+D4 can change abruptly with an atom's number of neighbours. As we scaled measured crystals' cells, this put steps of up to 18 meV per atom in the energies of some with Na. We didn't check this crystal or its elements' references for such a step. One could make its cell and energy wrong."], "values": {"volume_Å3_per_atom": 9.36, "density_g_per_cm3": 2.08, "formation_energy_eV_per_atom": -1.484, "band_gap_eV": 5.99, "least_direct_gap_eV": 5.99, "magnetic_order": "none"}, "structure": {"cell": {"a": 8.333, "c": 29.886}, "sites": [["Na", "18b", 0.0304, 0.2626, 0], ["Li", "6a", 0, 0, 0.261], ["H", "18b", 0.004, 0.3292, 0.8745], ["H", "18b", 0.0372, 0.4384, 0.4593], ["H", "18b", 0.0992, 0.3399, 0.4248], ["H", "18b", 0.1487, 0.456, 0.2399], ["S", "6a", 0, 0, 0.1493], ["S", "6a", 0, 0, 0.3983], ["O", "6a", 0, 0, 0.198], ["O", "6a", 0, 0, 0.4479], ["O", "18b", 0.061, 0.1899, 0.3813], ["O", "18b", 0.1216, 0.4263, 0.2081], ["O", "18b", 0.1439, 0.428, 0.4499], ["O", "18b", 0.1833, 0.4861, 0.2985]], "relaxed_in": "r²SCAN+D4", "starting_structure": "a calculated one from the Open Quantum Materials Database", "before_relaxation": {"space_group": "R3c", "cell": {"a": 8.251, "c": 29.656}, "sites": [["Na", "18b", 0.03, 0.2608, 0], ["Li", "6a", 0, 0, 0.2619], ["H", "18b", 0.0055, 0.3261, 0.8746], ["H", "18b", 0.0327, 0.4371, 0.4593], ["H", "18b", 0.0995, 0.3383, 0.4242], ["H", "18b", 0.1503, 0.4543, 0.2407], ["S", "6a", 0, 0, 0.1489], ["S", "6a", 0, 0, 0.3978], ["O", "6a", 0, 0, 0.198], ["O", "6a", 0, 0, 0.4479], ["O", "18b", 0.0655, 0.1936, 0.3806], ["O", "18b", 0.121, 0.4247, 0.2082], ["O", "18b", 0.1422, 0.4257, 0.4503], ["O", "18b", 0.1828, 0.4827, 0.2978]]}}, "notes_on_the_results": {"notes": ["Relaxed Na₃Li(SO₄)₂·6H₂O: space group R3c, 64 atoms in the primitive cell, 9.36 Å³ per atom, 2.08 g/cm³", "Neighbours: Na has 6 O at 2.33 to 2.59 Å [NaO₆ octahedron, uneven bonds, angles 78 to 104°]. Li has 4 O (1 at 1.88 and 3 at 1.94 Å) [LiO₄ tetrahedron]. H1, H2 and H4 have 1 O at 0.97 to 0.98 Å, and face 1 O at 1.77 to 1.92 Å (O–H···O 161 to 174°). H3 has 1 O at 0.98 Å, and faces 1 O at 1.72 Å (O–H···O 169°). S1 and S2 have 4 O at 1.45 to 1.49 Å. O1 has 1 S at 1.45 Å and 1 Li at 1.88 Å. O2 has 1 S at 1.48 Å and 3 Na at 2.59 Å. O3 and O6 have 1 S at 1.49 Å and 1 Na at 2.33 to 2.46 Å. O4 has 2 H at 0.97 and 0.98 Å (104° apart) and 2 Na at 2.34 and 2.35 Å (Na–O–Na 100°). O5 has 2 H at 0.98 Å (105° apart), 1 Li at 1.94 Å and 1 Na at 2.39 Å. The shortest Na–Na distance is 3.59 Å and Na–Li 3.73 Å.", "Formation energy: −1.484 eV per atom, from bcc Na (space group Im-3m), bcc Li (space group Im-3m), H₂ molecules, orthorhombic S₈ (space group Fddd) and O₂ molecules.", "Magnetism: no moments survive from a start with parallel spins.", "Band gap (r²SCAN+D4): 5.99 eV, direct, at Γ."]}, "run_times": {"this_calculation": ["The learned potential PET-MAD, first guess at the structure, which DFT may not use (64 atoms): 16 s on 4 vCPUs (Intel Xeon).", "r²SCAN+D4 single point, 2 runs (64 atoms): 19 s (25 k-points, spin-polarised) and 26 s (108 k-points) on 16 vCPUs (Intel Xeon).", "r²SCAN+D4 relaxation (64 atoms, 25 k-points, 7 steps): 28 s on 16 vCPUs (Intel Xeon).", "r²SCAN+D4 single point with band energies, 2 runs (64 atoms, 25 k-points): 13 s (bands at 4 k-points) and 14 s (bands at 26 k-points) on 16 vCPUs.", "Together these used 28 vCPU-minutes."]}}